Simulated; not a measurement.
{"formula": "Sc2MoMn3", "space_group": "C2/m", "property": "plasma frequency and Fermi velocity", "method": {"name": "r²SCAN", "program": "The DFT code and BoltzTraP2 26.3.1", "known_error": "In our tests on 28 metals, its plasma frequencies missed the measured ones by 13% in the median and were mostly too high, most of all in the magnets Fe and FeSn, at 1.7 and 2.6 times the measured."}, "notes": ["BoltzTraP2 interpolated the bands from 715 irreducible k-points. The sums over the Fermi surface are at 300 K, without spin–orbit coupling. The plasma frequency is Drude's, unscreened. All electrons are taken to have one mean free path λ, which isn't calculated. Correlations that make electrons heavier are left out.", "These are the figures of the magnetic order that is given, and can change much with that order.", "The remaining notes are on the crystal's structure and ground state.", "r²SCAN can give a metal moments that are too large, or that the real one lacks, and can choose the wrong order.", "r²SCAN's large moments on Mn made several metals' volumes over 5% too large in our tests."], "caution": "The crystal's structure or ground state is in some doubt; see the notes after the results.", "structure": {"cell": {"a": 9.134, "b": 5.228, "c": 5.15, "beta": 124.24}, "sites": [["Sc", "4i", 0.3751, 0, 0.6267], ["Mo", "2a", 0, 0, 0], ["Mn", "2c", 0, 0, 0.5], ["Mn", "4e", 0.25, 0.25, 0]], "relaxed_in": "r²SCAN", "starting_structure": "a calculated one from the Alexandria database"}, "values": {"plasma_frequency_eV": 1.71, "rms_fermi_velocity_1e5_m_per_s": 1.45, "resistivity_times_mean_free_path_1e-16_ohm_m2": 27.3, "lowest_plasma_frequency_eV": 1.37, "highest_plasma_frequency_eV": 1.93, "resistivity_times_mean_free_path_along_best_axis_1e-16_ohm_m2": 22.8, "resistivity_times_mean_free_path_along_worst_axis_1e-16_ohm_m2": 37.5}, "ground_state": {"method": "r²SCAN", "program": "dft", "energy_above_hull_meV_per_atom": 71, "magnetic_order": "antiferromagnetic"}, "notes_on_the_results": {"notes": ["The plasma frequency is 1.93 eV at 20° from a, 1.76 at 20° from the normal to the ab plane and 1.37 along b, with a root mean square of 1.71. On their own k-mesh, these sums have 0.89 states per eV and atom at the Fermi level.", "The resistivity times λ is 22.8 × 10⁻¹⁶ Ω m² at 15° from a, 25.3 at 15° from the normal to the ab plane and 37.5 along b, with a harmonic mean of 27.3.", "The remaining notes are on the crystal's structure and ground state.", "In its magnetic order, a distortion shifts atoms by up to 0.06 Å, which is averaged out in the structure that is given."]}, "run_times": {"this_property": ["r²SCAN single point with band energies, 6 runs (12 atoms, 512 k-points, spin-polarised): from 45 s (bands at 112 k-points) to 87 s (bands at 320 k-points) on 16 vCPUs (AMD EPYC), summing to 7.2 min.", "BoltzTraP2, band interpolation and Boltzmann transport, 3 runs (12 atoms, 22 bands): from 4 s (112 irreducible k-points) to 7 s (715 irreducible k-points) on 4 vCPUs (AMD EPYC), summing to 16 s.", "Together these used 1.9 vCPU-hours."]}}